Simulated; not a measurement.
{"formula": "Ti8CN3", "space_group": "C2/m", "property": "magnetic ground state among collinear orders", "method": {"name": "r²SCAN", "program": "dft", "known_error": "On metals with no moment on V to Ni or in an f shell in our tests, it told rightly whether a magnet has a net moment or is an antiferromagnet in 4 of 7, gave moments to 7 of 18 that have no magnetic order, and made weak magnets' moments several times too large. Its competing phases and elements may have used one too. Put on one zero, their energies agreed within 0.13 meV per atom in nine of ten, but about one magnetic run in fifty ended in another state."}, "notes": ["The moments are spins alone, and a site's is that within a sphere whose radius is about 0.4 of its atom's shortest bond.", "A label such as Ti1 counts that element's sites, in the structure's order.", "The polarisation is averaged over about 0.1 eV."], "caution": "Some of these results are doubtful; see the notes after them.", "structure": {"cell": {"a": 9.617, "b": 6.013, "c": 7.092, "beta": 132.74}, "sites": [["Ti", "4i", 0.2124, 0, 0.6663], ["Ti", "4i", 0.2895, 0, 0.3356], ["Ti", "8j", 0.0382, 0.2514, 0.8325], ["C", "2a", 0, 0, 0], ["N", "2b", 0, 0.5, 0], ["N", "4f", 0.25, 0.25, 0.5]], "relaxed_in": "r²SCAN", "starting_structure": "a calculated one from the Alexandria database"}, "values": {"magnetic_order": "ferromagnetic", "kind_of_order_is_decided_in_this_method": false, "net_moment_μB_per_formula_unit": 2.33, "magnetisation_T": 0.18, "site_moments_μB": {"Ti1": 0.15, "Ti2": 0.14, "Ti3": 0.14}, "spin_polarisation_at_fermi_level_percent": 0, "list_of_orders": [{"order": "parallel spins", "energy_meV_per_magnetic_atom": 0}, {"order": "no moments", "energy_meV_per_magnetic_atom": 7.4}]}, "ground_state": {"method": "r²SCAN", "program": "dft", "energy_above_hull_meV_per_atom": 37}, "notes_on_the_results": {"notes": ["By their coarse meshes of k-points, the list's energies can be several meV off.", "The magnetic order is undecided, since the lowest states are too close to rank with confidence. One of them has no moments, and the values are for another. The pairs that N bridges at over 140° are Ti–N–Ti at 4.18 Å (180°). DFT often gives a metal weak moments that the real one lacks, so this one's may not be real.", "This is the lowest state found from 13 collinear starts. The list's distances and energies, per Ti, are from rougher runs with fewer k-points, on the structure relaxed from parallel spins. With the two compared states relaxed and with the full k-points, the best other state lies 3.0 meV per Ti higher."]}}